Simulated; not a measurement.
{"formula": "LuVO4", "space_group": "I4_1/amd", "property": "point defect", "of": {"defect": "N on O's site"}, "method": {"name": "r²SCAN supercell at one k-point, searched from several starting structures in PBEsol, corrected for its size, and set against HSE06's band edges", "program": "VASP 6.6.1, with our DFT code for the band edges and the permittivity, and pydefect 0.10.1 for the correction", "known_error": "Twenty-four acceptors' levels were 0.26 eV from measured ones on average, and mostly too deep; formation energies were 0.5 eV off for Schottky and Frenkel pairs, nearly all in halides, and a like calculation of neutral oxygen vacancies was 0.8 eV off."}, "notes": ["Charges from +1 to −1 were calculated, in a supercell of 72 atoms whose images lie 9.9 Å apart. There, at one mean-value k-point, away from Γ, VASP relaxed eight defect structures with PBEsol, and then, with r²SCAN, the best at each charge that the defect held. A relaxation stops, often at its first step in the second functional, once it is predicted to gain under 4 meV more in the first or 8 meV in the second, and that gain is counted. One that runs out of steps may have up to 50 meV left. The size correction (after Kumagai and Oba) uses a static permittivity of 9.4 to 16.0 by axis.", "N₂ and O₂ are taken as no richer than at 1000 K and 1 bar, and all else is at 0 K.", "Each charge's spin was chosen in PBEsol, at a k-point that splits degenerate levels, so a higher one may be the true one. Only the nearest neighbours are listed, so longer bonds may be left out. In such a compound of V, HSE06's gap may be too wide as well as too narrow, and the levels' depths err with it. The edges' error also passes into the formation energies of charged states, and of those with a shallow or localised carrier.", "The remaining notes are on the crystal's structure and ground state.", "In our tests on thirteen oxides of pentavalent V, the gap in r²SCAN was from 13% narrower than the measured one to 30% wider, and more often wider."], "values": {"host_band_gap_eV": 4.48, "stable_charges": [1, 0, -1], "transition_levels": [{"charges": "+1/0", "above_valence_band_eV": 1.38, "below_conduction_band_eV": 3.1}, {"charges": "0/-1", "above_valence_band_eV": 2.26, "below_conduction_band_eV": 2.22}], "formation_energy_with_fermi_level_at_valence_band_top_eV": {"+1": 1.64, "0": 3.02, "-1": 5.29}, "formation_energy_with_fermi_level_in_mid_gap_eV": 3.02, "growth_for_these_energies": {"favours_the_defect": "most", "chemical_potentials_from_elements_at_0_K_eV": {"N": -1.03, "O": -3.14}, "in_equilibrium_with": ["N₂ gas at 1000 K and 1 bar", "solid LuVO₃ from the Materials Project"]}, "unpaired_electrons": {"+1": 2, "0": 1, "-1": 0}, "capture_of_a_carrier": {"charge_before": -1, "captures": "hole", "zero_phonon_line_eV": 2.26, "relaxation_energy_eV": 0.84, "mean_phonon_energy_meV": 71, "huang_rhys_factor": 11.9, "classical_barrier_to_nonradiative_capture_eV": 0.6, "emission_peak_if_radiative_eV": 1.42, "emission_width_at_300_K_eV": 0.61}}, "structure": {"origin_choice": 2, "cell": {"a": 7.016, "c": 6.215}, "sites": [["Lu", "4a", 0, 0.75, 0.125], ["V", "4b", 0, 0.25, 0.375], ["O", "16h", 0, 0.0631, 0.1996]], "relaxed_in": "r²SCAN", "starting_structure": "a measured one from the Crystallography Open Database"}, "ground_state": {"method": "r²SCAN", "program": "our DFT code", "energy_above_hull_meV_per_atom": 0, "magnetic_order": "none"}, "notes_on_the_results": {"notes": ["Aligned by the mean electrostatic potential, HSE06's valence-band top lies 0.68 eV below r²SCAN's, and its conduction-band bottom 0.51 eV above r²SCAN's, whose gap is 3.28 eV with the supercell's settings. Unless it is said below, a deep level stays put while those edges move, so its depth changes by that edge's shift.", "At a charge of −1, it has 1 V at 1.68 Å and 2 Lu at 2.22 to 2.36 Å, where O had 1 V at 1.71 Å and 2 Lu at 2.24 to 2.41 Å. At a charge of 0, with one unpaired electron and 67% of the atoms' spin on one N, it has 1 V at 1.77 Å and 2 Lu at 2.30 to 2.47 Å, where O had 1 V at 1.71 Å and 2 Lu at 2.24 to 2.41 Å. At a charge of +1, with two unpaired electrons and 63% of the atoms' spin on one N, it has 1 V at 1.88 Å and 1 Lu at 2.32 Å, where O had 1 V at 1.71 Å and 2 Lu at 2.24 to 2.41 Å (of which 1 Lu is now 2.81 Å away), and lies 0.3 Å off the site.", "At a charge of −1 the defect can capture a hole from the valence-band top, which frees 2.26 eV. The atoms then move, by 2.6 amu^½ Å in mass-weighted distance, and give 0.84 eV to phonons, so the emission peaks at 1.42 eV. Of that relaxation, 0.29 eV is the correction for the cell's size, mostly for the ions' polarisation beyond it. The motion and its forces are only those within the cell. By the forces that set off that motion, the phonons' mean energy is 71 meV, and so the Huang–Rhys factor is 12. That makes the band 0.58 eV wide at half its height in the cold, and 0.61 eV at 300 K. The two states' parabolas cross 0.60 eV up, which is the classical barrier to capture without light. Any error in HSE06's gap passes into these energies. Stiff modes rule the phonons' mean energy, so the Huang–Rhys factor is a lower bound. The hole is taken from its band's edge, though by this method it first traps itself in this crystal, by perhaps 0.29 eV, which would lower the zero-phonon line by as much. In our tests in GaN, this method's emission peaks were 0.15 to 0.9 eV too low."]}, "run_times": {"this_property": ["Our DFT code, r²SCAN single point (12 atoms, 4×4×4 k-mesh): 7 s on 4 vCPUs (AMD EPYC).", "Our DFT code, HSE06 single point (12 atoms, 32 k-points): 12 s on 16 vCPUs (AMD EPYC).", "Our DFT code, r²SCAN single point with band energies (12 atoms, 5×5×5 k-mesh, bands at 4 k-points): 6 s on 4 vCPUs (AMD EPYC).", "Our DFT code, r²SCAN DFPT Γ-point phonons, permittivity and Born charges with their ground state (12 atoms, 4×4×4 k-mesh, further k-points of its own for the field's response): 11 s on 16 vCPUs (AMD EPYC).", "pydefect, finite-size charge corrections, 8 runs: 2 s each on 4 vCPUs, summing to 16 s.", "Its runs, timed or not, include those on the perfect crystal, and any on an element, but not those behind its hull of competing phases."]}}